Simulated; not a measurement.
{"formula": "RbSrCl3", "space_group": "Pm-3m", "property": "spin–orbit splittings at the band edges", "method": {"name": "r²SCAN with spin–orbit coupling", "program": "dft", "known_error": "In our tests on 11 semiconductors with no atom heavier than tellurium, r²SCAN's split-off energies were typically 5% under the measured ones (in Carrier and Wei, arXiv:cond-mat/0403409), while its gaps are usually too narrow, and its spin splittings have had only one test against measurement (Sakano et al., arXiv:1205.3005)."}, "notes": ["The bands, and so the gap, were made self-consistent with spin–orbit coupling, with no atom moved.", "The crystal has an inversion, which with time reversal keeps every level twofold, so no band's spins are split.", "The remaining notes are on the crystal's structure and ground state.", "The gap of a halide in r²SCAN+rVV10 is typically 25 to 35% too narrow, by our tests."], "caution": "The crystal's structure or ground state is in some doubt; see the notes after the results.", "values": {"r²SCAN_gap_without_the_coupling_eV": 5.42, "r²SCAN_gap_with_the_coupling_eV": 5.4, "valence_top_at": "R", "conduction_bottom_at": "Γ", "valence_split_off_energy_eV": 0.061, "valence_spin_splitting_meV": 0, "valence_spin_splitting_coefficient_α_eV_Å": 0, "conduction_spin_splitting_meV": 0, "conduction_spin_splitting_coefficient_α_eV_Å": 0}, "structure": {"cell": {"a": 5.606}, "sites": [["Rb", "1a", 0, 0, 0], ["Sr", "1b", 0.5, 0.5, 0.5], ["Cl", "3c", 0, 0.5, 0.5]], "relaxed_in": "r²SCAN+rVV10", "starting_structure": "a calculated one from the Materials Cloud three-dimensional crystals database, as copied in the data set Massive Atomic Diversity"}, "ground_state": {"method": "r²SCAN+rVV10", "program": "dft", "energy_above_hull_meV_per_atom": 96, "magnetic_order": "none"}, "notes_on_the_results": {"notes": ["Without the coupling, the valence edge at R is a threefold level. With it, the edge there is fourfold, counting spins, and a twofold level lies 61 meV lower, which is the split-off energy.", "Without the coupling, the conduction edge isn't a threefold level that lies clear of the other bands, so it gets no split-off energy.", "The remaining notes are on the crystal's structure and ground state.", "Another structure of this formula, one built by analogy with a form of RbSrI₃, in space group Cmcm, lies 67 meV per atom below the crystal."]}, "run_times": {"this_property": ["r²SCAN single point, 2 runs (5 atoms): 6 s (54 k-points) and 7 s (256 k-points) on 4 vCPUs (AMD EPYC).", "r²SCAN single point with band energies, 2 runs (5 atoms, 54 k-points): 7 s (bands at 10 k-points) and 10 s (bands at 36 k-points) on 4 vCPUs (AMD EPYC).", "r²SCAN+SOC single point with band energies (5 atoms, 54 k-points, with a search for the band edges over many further k-points): 5 s on 16 vCPUs (AMD EPYC).", "Together these used 3.3 vCPU-minutes."]}}